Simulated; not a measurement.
{"formula": "(NH4)2NaCrF6", "space_group": "Fm-3m", "property": "band gap", "method": {"name": "HSE06, without phonons or spin–orbit coupling", "program": "dft", "known_error": "In our tests on 44 magnetic insulators of 3d metals, HSE06 missed the measured gap, mostly an edge of absorption, by 0.7 eV on average, and was usually too wide."}, "notes": ["Excitations within a partly filled d shell can absorb light far below this gap.", "The remaining notes are on the crystal's structure and ground state.", "r²SCAN+U can choose the wrong magnetic order, or give one to a crystal that really has none."], "caution": "The crystal's structure or ground state is in some doubt; see the notes after the results.", "structure": {"cell": {"a": 8.476}, "sites": [["Na", "4a", 0, 0, 0], ["Cr", "4b", 0.5, 0.5, 0.5], ["N", "8c", 0.25, 0.25, 0.25], ["H", "32f", 0.3195, 0.3195, 0.3195], ["F", "24e", 0.2744, 0, 0]], "relaxed_in": "r²SCAN+U (U = 1 eV on Cr)", "starting_structure": "a calculated one from the Materials Project"}, "values": {"band_gap_eV": 5.89, "gap_type": "direct", "valence_top_at": "X", "conduction_bottom_at": "X", "least_direct_gap_eV": 5.89, "sizes_of_the_largest_moments_within_atomic_spheres_μB": {"Cr": 2.42}}, "ground_state": {"method": "r²SCAN+U", "program": "dft", "energy_above_hull_meV_per_atom": 0, "band_gap_eV": 4.16, "magnetic_order": "ferromagnetic", "kind_of_order_is_decided_in_this_method": false}, "notes_on_the_results": {"notes": ["Both edges belong to the majority spin.", "The remaining notes are on the crystal's structure and ground state.", "The magnetic order is undecided, since the lowest states are too close to rank with confidence.", "The gap depends on the order: in r²SCAN+U and on the same k-points, another state, with opposed spins and no net moment, has a gap that is 0.07 eV wider."]}, "run_times": {"this_property": ["HSE06 single point (18 atoms, 4×4×4 k-mesh, spin-polarised): 17 s on 16 vCPUs (AMD EPYC)."]}}